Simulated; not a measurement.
{"material": "AlN with In on 16.7% of the cation sites, as a (0001) film at -2% biaxial strain", "wanted": "its permittivity, stiffness and piezoelectric constants", "series": ["AlN with 8 X on cation sites, in a cell of 48 formula units, as a film at -2% strain: the element X changes", "AlN with n In on cation sites, in a cell of 48 formula units, as a film at -2% strain: the number n changes", "AlN with 8 In on cation sites, in a cell of 48 formula units, as a film: the strain changes"], "method": "Plane-wave PAW DFT in our DFT code, at 0 K, in a neutral periodic cell of 48 formula units, Al40In8N48, with a smooth cutoff centred at 570 eV (510 in HSE06). Structures were searched with the learned potential PET-MAD, and relaxed on the forces of r²SCAN+rVV10. The cations are in one fixed quasi-random arrangement. The film is a bulk cell with no surfaces, whose plane is held at this strain from the same composition's stress-free wurtzite phase (positive is tensile). Its height is free. Values in r²SCAN, PBEsol and LDA are each relaxed again in that functional, on its own lattice. Gaps are between the last filled and the first empty level on four k-points that include Γ, after a search for lower electronic states, and HSE06's are on the r²SCAN+rVV10 structures. Optical permittivities and Born charges are by perturbation theory, on k-points that our DFT code refines. The ions' harmonic response, the stiffness and the Berry phases are by finite differences on the k-point (¼, ¼, ¼).", "definitions": "Permittivities are relative and at fixed strain, stiffnesses are at fixed field, and piezoelectric constants are the proper ones. All are those of one domain, with no part from moving walls, hopping defects or a change of phase. Axis 3 is c, from a cation to the anion that it bonds along c, and the tensors are averaged about it. d33f = e33/C33 and e31f = e31 − e33·C13/C33 are a clamped film's, kt² = e33²/(e33² + ε₀·ε33·C33), and the sound speed is the longitudinal one at open circuit. Stiffnesses are the slopes of the stress in the strained state, and C13 is that of σ3. The effective polar frequency is that at which one vibration with all the Born charges' strength would give the ions' part of the permittivity. The shifts are means along axis 3, for a field or a strain along it, and linearity is tested only there. Coordinations are Hoppe's effective ones.", "known_errors": ["Mean errors of r²SCAN+rVV10 against measurements at room temperature, with marks that were set beforehand: undoped wurtzites' stiffness, 5% on 15 values (mark 10%); undoped wurtzites' piezoelectric constants, 17% on 6 values (mark 20%); undoped wurtzites' static permittivity, 8% on 5 values (mark 15%); AlScN's stiffness, 5% on 14 values (mark 10%) and 8% on 6 changes with doping (mark 50%); AlScN's piezoelectric constants e, 10% on 11 values (mark 20%) and 22% on 2 changes with doping (mark 50%); AlScN's piezoelectric constants d, 13% on 7 values (mark 30%); d33 in wurtzite alloys other than AlScN, 57% on 4 values (mark 30%), which misses; their gain in d33, 37% on 6 changes with doping (mark 50%); AlN alloys' coupling, 36% on 7 values (mark 30%) and 65% on 2 changes with doping (mark 50%), which misses; AlN alloys' sound speed, 6% on 5 values (mark 7%) and 20% on 3 changes with doping (mark 50%); AlN alloys' static permittivity, 19% on 8 values (mark 20%); wurtzites' optical permittivity, 12% on 11 values (mark 10%) and 37% on 5 changes with doping (mark 50%), which misses.", "For AlN and its alloys alone, the sizes were off by these amounts: static permittivity −35 to +15% (9 values); constants e −13 to +24% (14 values); constants d −22 to +28% (9 values); coupling −4 to +94% (7 values); stiffness −16 to +14% (19 values); optical permittivity −6 to −3% (3 values).", "Most alloys' measured values are films' or resonators', and laboratories differ by up to about half, so that error may not all be the method's. Strained films, GaN's piezoelectric constants and hosts other than AlN, GaN and ZnO weren't checked against measurements.", "Against denser k-meshes, in three alloys, the semilocal permittivities, stiffnesses and e33 moved by 0.2% at most, and the shears' e by under 2%.", "In 8 polar cells VASP, along our DFT code's patterns of shifts, differed on average by 12.6% in the ions' part of ε33, 1.2% in e33 and 0.3% in C33.", "In 12 nitride alloys, the standard deviation between two or three quasi-random arrangements was 0 to 8% in e33, 1 to 12% in d33f and 0 to 5% in ε33."], "phases": {"wurtzite": {"static_permittivity_33": {"r²SCAN+rVV10": 9.42, "r²SCAN": 9.47, "PBEsol": 10.03, "LDA": 9.73}, "static_permittivity_11": {"r²SCAN+rVV10": 8.08, "r²SCAN": 8.1, "PBEsol": 8.62, "LDA": 8.4}, "optical_permittivity_33": {"r²SCAN+rVV10": 4.79, "r²SCAN": 4.78, "PBEsol": 5.23, "LDA": 5.11}, "optical_permittivity_11": {"r²SCAN+rVV10": 4.52, "r²SCAN": 4.51, "PBEsol": 4.92, "LDA": 4.81}, "e33_C_per_m2": {"r²SCAN+rVV10": 1.05, "r²SCAN": 1.01, "PBEsol": 1.08, "LDA": 1.13}, "e31_C_per_m2": {"r²SCAN+rVV10": -0.72, "r²SCAN": -0.7, "PBEsol": -0.73, "LDA": -0.76}, "e15_C_per_m2": {"r²SCAN+rVV10": -0.49, "r²SCAN": -0.47, "PBEsol": -0.51, "LDA": -0.53}, "d33f_pm_per_V": {"r²SCAN+rVV10": 2.56, "r²SCAN": 2.47, "PBEsol": 2.78, "LDA": 2.78}, "e31f_C_per_m2": {"r²SCAN+rVV10": -1.0, "r²SCAN": -0.96, "PBEsol": -1.03, "LDA": -1.08}, "thickness_coupling_kt2_percent": {"r²SCAN+rVV10": 3.1, "r²SCAN": 2.9, "PBEsol": 3.3, "LDA": 3.5}, "C33_GPa": {"r²SCAN+rVV10": 412, "r²SCAN": 409, "PBEsol": 387, "LDA": 407}, "C11_GPa": {"r²SCAN+rVV10": 398, "r²SCAN": 397, "PBEsol": 370, "LDA": 388}, "C12_GPa": {"r²SCAN+rVV10": 163, "r²SCAN": 160, "PBEsol": 156, "LDA": 165}, "C13_GPa": {"r²SCAN+rVV10": 111, "r²SCAN": 109, "PBEsol": 109, "LDA": 115}, "C44_GPa": {"r²SCAN+rVV10": 97, "r²SCAN": 98, "PBEsol": 88, "LDA": 92}, "sound_speed_along_c_km_per_s": {"r²SCAN+rVV10": 9.97, "r²SCAN": 9.95, "PBEsol": 9.7, "LDA": 9.85}, "gap_eV": {"r²SCAN+rVV10": 3.48, "r²SCAN": 3.49, "PBEsol": 2.89, "LDA": 3.09, "HSE06": 4.28}, "lattice_constants_A": {"r²SCAN+rVV10": [3.109, 5.159], "r²SCAN": [3.113, 5.166], "PBEsol": [3.115, 5.173], "LDA": [3.09, 5.134]}, "what_explains_them_in_r²SCAN+rVV10": {"c_over_a": 1.66, "mean_u": 0.3749, "least_and_most_buckling_of_a_column_A": [0.45, 0.73], "volume_per_cation_site_A3": 21.59, "density_g_per_cm3": 4.279, "by_element": {"Al": {"coordination": 4.0, "bond_A": 1.881, "bader_charge_e": 2.5, "born_charge_11_33_e": [2.55, 2.68], "shift_against_N_pm_per_MV_per_cm": 0.19, "shift_against_N_pm_per_percent_of_strain": 0.68}, "In": {"coordination": 4.0, "bond_A": 2.096, "bader_charge_e": 1.55, "born_charge_11_33_e": [2.63, 2.82], "shift_against_N_pm_per_MV_per_cm": 0.26, "shift_against_N_pm_per_percent_of_strain": 1.55}, "N": {"coordination": 3.8, "bond_A": 1.899, "bader_charge_e": -2.34, "born_charge_11_33_e": [-2.56, -2.7]}}, "mean_stress_in_the_plane_GPa": -9.5, "effective_polar_frequency_11_33_per_cm": [661, 610], "ions'_part_of_the_permittivity_33": {"linear": 4.63, "between fields of ±1 MV/cm": 4.63}, "with_the_ions_clamped": {"e33_C_per_m2": -0.61, "C33_GPa": 490}, "ions'_part_of_e33_C_per_m2": {"linear": 1.67, "between strains of ±0.5%": 1.67}}}}, "changes": {"from": "AlN with In on 16.7% of the cation sites, as a (0001) film at 0% biaxial strain", "the wurtzite phase's static permittivity along c": {"r²SCAN+rVV10": -0.36, "r²SCAN": -0.35, "PBEsol": -0.4, "LDA": -0.39, "methods_agree_on_the_sign": "yes"}, "the wurtzite phase's e33, in C/m²": {"r²SCAN+rVV10": -0.32, "r²SCAN": -0.31, "PBEsol": -0.32, "LDA": -0.32, "methods_agree_on_the_sign": "yes"}, "the wurtzite phase's d33 with its plane clamped, in pm/V": {"r²SCAN+rVV10": -1.24, "r²SCAN": -1.21, "PBEsol": -1.37, "LDA": -1.32, "methods_agree_on_the_sign": "yes"}, "the wurtzite phase's thickness coupling kt², in %": {"r²SCAN+rVV10": -2.6, "r²SCAN": -2.4, "PBEsol": -2.6, "LDA": -2.7, "methods_agree_on_the_sign": "yes"}, "the wurtzite phase's C33, in GPa": {"r²SCAN+rVV10": 51, "r²SCAN": 50, "PBEsol": 50, "LDA": 52, "methods_agree_on_the_sign": "yes"}}, "r²SCAN+rVV10_structure_of_the_wurtzite_phase": {"cell_A": [[9.326, 0.0, 0.0], [0.0, 10.769, 0.0], [0.0, 0.0, 10.319]], "fractional_positions": {"Al": "0.0017 0.0005 0.9983; 0.1642 0.2479 0.9984; 0.9992 0.1632 0.2470; 0.1621 0.4110 0.2460; 0.9956 0.0005 0.4983; 0.1601 0.2501 0.4973; 0.9985 0.1661 0.7482; 0.1592 0.4105 0.7540; 0.0031 0.5018 0.9952; 0.1613 0.7525 0.0014; 0.0021 0.6710 0.2478; 0.1619 0.9216 0.2447; 0.9978 0.5008 0.5047; 0.1568 0.7551 0.4995; 0.9974 0.6672 0.7492; 0.1589 0.9204 0.7538; 0.3300 0.9995 0.9987; 0.4996 0.2495 0.0039; 0.3305 0.1695 0.2447; 0.5027 0.4070 0.2463; 0.5042 0.2467 0.4939; 0.3303 0.1641 0.7523; 0.3291 0.4944 0.0076; 0.4999 0.7505 0.9976; 0.4999 0.9236 0.2517; 0.5068 0.7547 0.5073; 0.5023 0.9202 0.7510; 0.8343 0.2515 0.9939; 0.6692 0.1639 0.2535; 0.6726 0.9987 0.4990; 0.8343 0.2479 0.5042; 0.6684 0.1642 0.7444; 0.8377 0.4172 0.7502; 0.6672 0.5009 0.9972; 0.8393 0.7490 0.9948; 0.8394 0.9180 0.2527; 0.6718 0.4993 0.5076; 0.8363 0.7496 0.5046; 0.6734 0.6709 0.7507; 0.8375 0.9162 0.7450", "In": "0.3305 0.0019 0.5007; 0.5039 0.4074 0.7558; 0.3313 0.6690 0.2480; 0.3317 0.4956 0.4940; 0.3290 0.6729 0.7558; 0.6690 0.0005 0.0019; 0.8384 0.4140 0.2530; 0.6694 0.6712 0.2540", "N": "0.9986 0.0024 0.1834; 0.1617 0.2472 0.1832; 0.9966 0.1648 0.4352; 0.1437 0.4093 0.4280; 0.9989 0.0038 0.6838; 0.1647 0.2469 0.6858; 0.9994 0.1657 0.9337; 0.1653 0.4129 0.9386; 0.0163 0.5108 0.1779; 0.1514 0.7621 0.1815; 0.9977 0.6640 0.4356; 0.1479 0.9132 0.4270; 0.0019 0.5007 0.6900; 0.1464 0.7623 0.6821; 0.0028 0.6653 0.9327; 0.1651 0.9172 0.9384; 0.3316 0.0031 0.1883; 0.5032 0.2416 0.1880; 0.3307 0.1856 0.4276; 0.5220 0.4096 0.4314; 0.3295 0.9974 0.7053; 0.4979 0.2282 0.6760; 0.3333 0.1676 0.9393; 0.4978 0.4163 0.9579; 0.3329 0.4804 0.1917; 0.5019 0.7711 0.1748; 0.3332 0.6872 0.4546; 0.5159 0.9121 0.4337; 0.3168 0.4903 0.6951; 0.5162 0.7592 0.6882; 0.3298 0.6634 0.9628; 0.4852 0.9108 0.9311; 0.6707 0.9993 0.2061; 0.8330 0.2332 0.1777; 0.6714 0.1647 0.4387; 0.8344 0.4148 0.4577; 0.6706 0.9988 0.6873; 0.8337 0.2505 0.6890; 0.6647 0.1832 0.9269; 0.8358 0.4188 0.9373; 0.6538 0.4936 0.1761; 0.8494 0.7596 0.1784; 0.6687 0.6651 0.4578; 0.8351 0.9132 0.4391; 0.6811 0.5076 0.6893; 0.8364 0.7512 0.6879; 0.6682 0.6681 0.9372; 0.8502 0.9098 0.9274"}}, "run_times": ["one phase's search with PET-MAD, and its r²SCAN+rVV10 relaxations in our DFT code (96 atoms): 136 s on 4 vCPUs (AMD EPYC).", "one phase's search with PET-MAD, and its r²SCAN+rVV10 relaxations in our DFT code (96 atoms): 100 s on 8 vCPUs (AMD EPYC).", "one phase's r²SCAN+rVV10 relaxations in our DFT code as a clamped film, with starts and steps from PET-MAD (96 atoms): 187 s on 8 vCPUs (AMD EPYC).", "r²SCAN+rVV10 relaxations and responses to fields and strains, for 1 phase, in our DFT code (96 atoms): 48 s on one H200.", "the phases relaxed again in r²SCAN, in our DFT code, with steps from PET-MAD (96 atoms): 47 s on 8 vCPUs (AMD EPYC).", "r²SCAN relaxations and responses to fields and strains, for 1 phase, in our DFT code (96 atoms): 31 s on one H200.", "the phases relaxed again in PBEsol, in our DFT code, with steps from PET-MAD (96 atoms): 84 s on 8 vCPUs (AMD EPYC).", "PBEsol relaxations and responses to fields and strains, for 1 phase, in our DFT code (96 atoms): 29 s on one H200.", "the phases relaxed again in LDA, in our DFT code, with steps from PET-MAD (96 atoms): 39 s on 8 vCPUs (AMD EPYC).", "LDA relaxations and responses to fields and strains, for 1 phase, in our DFT code (96 atoms): 24 s on one H200.", "HSE06 single points in our DFT code, with a search for lower electronic states (96 atoms): 10 s on one H200."]}